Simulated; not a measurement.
{"formula": "Ca2AlSi2", "space_group": "P4/mbm", "property": "electric field gradients and quadrupole couplings", "method": {"name": "r²SCAN", "program": "dft", "known_error": "In our tests on 74 crystals, 83 quadrupole couplings of various elements lay typically 10% from the measured ones, and within 25% four times in five, though small ones can be far off."}, "notes": ["The gradients are for atoms at rest. Vzz is the tensor's principal value of largest size. A coupling is the size of eQVzz/h, for the isotope's tabulated quadrupole moment Q (Stone, IAEA, INDC(NDS)-0833, 2021)."], "caution": "Some of these results are doubtful; see the notes after them.", "structure": {"cell": {"a": 6.863, "c": 4.566}, "sites": [["Ca", "4g", 0.1757, 0.6757, 0], ["Al", "2b", 0, 0, 0.5], ["Si", "4h", 0.3772, 0.8772, 0.5]], "relaxed_in": "r²SCAN", "starting_structure": "a calculated one from the Alexandria database"}, "values": {"sites": {"Ca": {"Vzz_1e21_V_per_m2": 1.12, "asymmetry": 0.02, "isotope": "43Ca", "quadrupole_coupling_size_MHz": 1.11, "highest_NQR_line_MHz": 0.237}, "Al": {"Vzz_1e21_V_per_m2": -0.65, "asymmetry": 0.0, "Vzz_axis": "along c", "isotope": "27Al", "quadrupole_coupling_size_MHz": 2.3, "highest_NQR_line_MHz": 0.69}, "Si": {"Vzz_1e21_V_per_m2": -4.04, "asymmetry": 0.16}}}, "ground_state": {"method": "r²SCAN", "program": "dft", "energy_above_hull_meV_per_atom": 55, "magnetic_order": "none"}, "notes_on_the_results": {"notes": ["By Löwdin's projections, Al's p orbital along the axis of Vzz holds 0.91 electrons, and the two across it 0.69 each on average. These counts move charge from anions to cations, so they compare only between sites with like neighbours, and to about 0.03 electron. In our tests such counts followed large changes of a gradient, but not always those of about 10%.", "At Ca and Si, a coarser mesh of k-points may change the gradient by up to a quarter, or by 0.04 × 10²¹ V/m² where it is small."]}, "run_times": {"this_property": ["r²SCAN single point with electric field gradients, 2 runs (10 atoms): 6 s (882 k-points) and 9 s (1,944 k-points) on 16 vCPUs (AMD EPYC).", "r²SCAN single point (10 atoms, 400 k-points): 10 s on 4 vCPUs (AMD EPYC).", "Together these used 4.7 vCPU-minutes."]}}